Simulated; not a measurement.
{"material": "amorphous In₅₀Zn₂₂Sn₂₀Ga₈ oxide", "family": "amorphous oxide semiconductors", "design": {"base": "In", "second": "Ga", "second_percent": 8, "third": "Sn", "third_percent": 20, "fourth": "Zn", "fourth_percent": 22}, "nominal_atomic_percent": {"Ga": 3.21, "In": 20.08, "O": 59.84, "Sn": 8.03, "Zn": 8.84}, "method": "One cell of this glass, which learned potentials quenched from the melt and DFT then relaxed. One cell's values scatter about the glass's. Springs kept the hot anions from pairing. So fast a quench leaves more disorder than a real glass has, and the composition may really crystallise or unmix. VASP then calculated the cells in r²SCAN+rVV10 at one k-point, without spin. A cell counts as relaxed if no force is over 0.15 eV/Å. A learned potential proposes how the ions follow a strain or a field, and directions in which it slides are pinned. That can leave one cell's modulus a fifth too high. The moduli are Voigt's averages, an upper bound. Neighbours are counted within 1.32 times the cation's usual distance to its three nearest anions, and their means are over the cations. The mean bond length averages each kind of bond's median. The formation energy is from the elements' crystals and molecules, whose runs had their own cutoff and k-meshes, with no correction. The electrons' responses are plain r²SCAN's. ε∞ is from our DFT code, by perturbation theory on a 3×3×3 mesh, with the cells as VASP had relaxed them. The ions' part of κ is VASP's, with Born charges from a finite field at one k-point. The spectrum is VASP's, of independent electrons on a 3×3×3 mesh, with the empty bands raised by HSE06's shift. Tauc's line is fitted where α is 30,000 to 200,000 per cm, and no gap is given where it ends well below the cells' lowest transitions. The index is at 633 nm, from our DFT code's ε∞, with that spectrum's dispersion.", "check_against_measurements": {"summary": "Against measurements on dense films and bulk glasses of oxides and oxynitrides, this method's mean error, and its root-mean-square error in a change, were: density 1% low and 5% (45 cases); Young's modulus 18% low and 21% (29 cases); index 1% high and 3% (34 cases); dielectric constant κ 3% low and 37% (76 cases); Tauc gap 13% low and 23% (31 cases, and 1 with no value). Over amorphous materials of all sorts, they were 1% high and 2% for 50 bond lengths, and 1% high and 13% for 53 coordination numbers. No formation energy or thermal conductivity was compared. Those cases had ε∞ from VASP's finite field at one k-point, so the index and κ with our DFT code's ε∞ haven't been compared with measurements.", "properties": {"density": {"bar": "met", "least_change_taken_as_resolved": "12%"}, "Young's modulus": {"bar": "missed, with an error in a change of 21% (23% among films), against a bar of 11% and 64% for predicting no change", "least_change_taken_as_resolved": "26%"}, "refractive index": {"bar": "missed, with an error in a change of 4.1% among films, against a bar of 3.5% and 19% for predicting no change", "least_change_taken_as_resolved": "7%"}, "dielectric constant κ": {"bar": "missed, with an error in a change of 37% (45% among films), against a bar of 15% and 90% for predicting no change", "least_change_taken_as_resolved": "57%"}, "mean bond length": {"bar": "missed, with an error in a change of 2.7% among films, against a bar of 2% and 22% for predicting no change", "least_change_taken_as_resolved": "4%"}, "mean coordination number": {"bar": "missed, with an error in a change of 13% (15% among films), against a bar of 10% and 69% for predicting no change", "least_change_taken_as_resolved": "17%"}}}, "atoms_in_the_cell": {"Ga": 4, "In": 20, "O": 61, "Sn": 8, "Zn": 9}, "density_g_per_cm3": 6.574, "youngs_modulus_gpa": 119.907, "mean_coordination": 5.463, "mean_bond_length_angstrom": 2.094, "formation_energy_ev_per_atom": -1.785, "static_dielectric_constant": 16.467, "refractive_index": 2.142, "bulk_modulus_gpa": 112.229, "shear_modulus_gpa": 45.353, "electronic_dielectric_constant": 4.343, "hse06_gap_between_levels_at_gamma_ev": 2.191, "failures": [], "structure_from_the_learned_potential": {"cubic_cell_side_angstrom": 10.887, "positions_angstrom": {"Ga": [[7.595, 7.321, 2.781], [7.209, 4.035, 3.193], [6.398, 0.517, 10.537], [0.297, 10.469, 9.782]], "In": [[2.802, 3.798, 8.357], [5.081, 3.598, 5.27], [7.397, 1.452, 5.344], [6.586, 8.638, 5.668], [3.264, 0.725, 10.353], [4.627, 0.404, 7.379], [9.021, 1.408, 1.722], [5.694, 3.376, 8.451], [1.205, 9.598, 6.762], [0.031, 5.433, 8.896], [3.631, 9.445, 4.635], [8.561, 9.604, 7.907], [1.193, 10.408, 2.07], [10.186, 5.224, 2.561], [9.661, 10.031, 4.751], [5.41, 8.477, 9.142], [2.111, 1.482, 4.993], [8.09, 4.072, 10.585], [4.707, 1.088, 2.852], [10.715, 1.934, 7.306]], "O": [[9.928, 0.261, 8.593], [5.143, 9.917, 3.006], [1.163, 3.158, 4.007], [7.959, 0.175, 0.583], [5.277, 10.189, 5.712], [4.854, 7.361, 5.181], [9.321, 5.774, 10.42], [8.925, 3.329, 2.641], [10.178, 3.631, 5.657], [8.216, 5.651, 3.024], [1.754, 2.88, 6.691], [3.906, 7.529, 0.036], [1.467, 9.504, 8.778], [2.777, 2.427, 0.95], [5.688, 4.962, 3.873], [6.948, 10.796, 8.815], [8.603, 8.103, 1.513], [5.682, 2.086, 6.631], [6.403, 2.181, 3.547], [3.967, 2.057, 8.759], [0.257, 0.519, 5.812], [10.848, 9.608, 0.468], [2.725, 0.146, 3.461], [10.129, 8.788, 6.493], [7.954, 10.369, 5.967], [6.9, 2.352, 9.892], [9.023, 0.939, 3.861], [1.394, 4.056, 9.774], [0.749, 7.088, 9.844], [4.497, 4.448, 9.942], [7.36, 4.626, 8.478], [3.815, 5.147, 1.814], [4.349, 4.638, 7.035], [6.455, 6.868, 10.106], [4.212, 10.212, 9.059], [8.149, 8.034, 4.434], [10.032, 3.638, 8.332], [0.1, 6.072, 4.509], [5.846, 9.527, 0.147], [3.719, 2.607, 4.009], [9.283, 6.055, 7.25], [3.785, 7.448, 8.208], [7.404, 3.778, 5.322], [2.849, 10.884, 6.279], [5.75, 7.24, 2.165], [0.22, 6.962, 1.902], [1.65, 5.557, 7.224], [2.251, 8.117, 5.67], [5.051, 1.262, 0.721], [3.142, 7.935, 2.975], [2.846, 10.032, 0.812], [0.238, 1.345, 1.835], [1.233, 1.186, 9.913], [6.962, 8.113, 7.653], [6.454, 4.343, 1.087], [2.928, 5.438, 4.784], [9.576, 2.588, 10.833], [0.372, 9.35, 3.655], [8.92, 8.415, 9.65], [0.788, 4.218, 1.627], [8.511, 2.036, 7.077]], "Sn": [[4.394, 8.897, 1.457], [0.757, 2.736, 0.304], [10.207, 7.636, 0.264], [1.109, 4.559, 5.499], [4.303, 6.291, 3.428], [3.396, 6.57, 6.507], [8.612, 4.13, 6.905], [5.154, 5.894, 0.358]], "Zn": [[4.609, 3.186, 0.564], [2.425, 7.958, 9.568], [7.752, 9.148, 0.217], [9.669, 7.068, 5.643], [1.136, 7.568, 3.534], [10.18, 2.518, 4.01], [7.97, 6.665, 8.824], [2.491, 3.673, 2.525], [8.376, 1.454, 8.985]]}}, "structure_relaxed_by_dft": {"cubic_cell_side_angstrom": 10.873, "positions_angstrom": {"Ga": [[7.581, 7.311, 2.776], [7.213, 4.019, 3.239], [6.377, 0.509, 10.52], [0.3, 10.457, 9.768]], "In": [[2.795, 3.805, 8.36], [5.056, 3.601, 5.277], [7.378, 1.439, 5.361], [6.574, 8.632, 5.647], [3.252, 0.74, 10.346], [4.614, 0.406, 7.376], [9.0, 1.402, 1.714], [5.692, 3.37, 8.44], [1.198, 9.581, 6.747], [0.032, 5.44, 8.878], [3.631, 9.426, 4.635], [8.548, 9.587, 7.894], [1.19, 10.393, 2.073], [10.17, 5.222, 2.552], [9.639, 10.013, 4.741], [5.418, 8.482, 9.116], [2.108, 1.476, 4.99], [8.072, 4.074, 10.585], [4.709, 1.074, 2.863], [10.711, 1.923, 7.309]], "O": [[9.913, 0.25, 8.572], [5.159, 9.892, 3.009], [1.159, 3.144, 4.004], [7.971, 0.171, 0.542], [5.278, 10.201, 5.699], [4.848, 7.356, 5.166], [9.331, 5.754, 10.433], [8.913, 3.319, 2.627], [10.16, 3.633, 5.647], [8.207, 5.644, 3.046], [1.762, 2.881, 6.686], [3.892, 7.516, 0.034], [1.487, 9.511, 8.759], [2.763, 2.42, 0.938], [5.67, 4.951, 3.87], [6.921, 10.765, 8.79], [8.596, 8.08, 1.501], [5.669, 2.085, 6.629], [6.404, 2.167, 3.551], [3.953, 2.058, 8.748], [0.25, 0.53, 5.791], [10.838, 9.595, 0.471], [2.727, 0.135, 3.462], [10.12, 8.774, 6.486], [7.943, 10.352, 5.966], [6.872, 2.347, 9.891], [8.993, 0.924, 3.846], [1.39, 4.077, 9.774], [0.751, 7.101, 9.813], [4.484, 4.446, 9.917], [7.362, 4.617, 8.474], [3.803, 5.128, 1.803], [4.351, 4.657, 7.031], [6.447, 6.862, 10.081], [4.206, 10.209, 9.065], [8.154, 8.039, 4.425], [10.042, 3.636, 8.318], [0.104, 6.063, 4.499], [5.839, 9.509, 0.155], [3.719, 2.591, 4.012], [9.274, 6.048, 7.241], [3.792, 7.468, 8.181], [7.387, 3.783, 5.327], [2.84, 10.861, 6.278], [5.736, 7.222, 2.153], [0.232, 6.959, 1.9], [1.647, 5.56, 7.214], [2.241, 8.095, 5.656], [5.044, 1.258, 0.745], [3.135, 7.926, 2.963], [2.842, 10.024, 0.812], [0.229, 1.34, 1.819], [1.223, 1.204, 9.877], [6.953, 8.088, 7.622], [6.431, 4.352, 1.071], [2.926, 5.419, 4.772], [9.546, 2.57, 10.793], [0.372, 9.338, 3.661], [8.913, 8.392, 9.626], [0.781, 4.215, 1.624], [8.497, 2.034, 7.091]], "Sn": [[4.386, 8.886, 1.456], [0.746, 2.743, 0.295], [10.202, 7.622, 0.261], [1.107, 4.55, 5.49], [4.289, 6.275, 3.414], [3.394, 6.562, 6.499], [8.608, 4.122, 6.903], [5.14, 5.891, 0.343]], "Zn": [[4.617, 3.189, 0.58], [2.433, 7.97, 9.559], [7.743, 9.128, 0.204], [9.656, 7.058, 5.626], [1.148, 7.56, 3.544], [10.163, 2.495, 4.012], [7.952, 6.654, 8.795], [2.486, 3.657, 2.523], [8.388, 1.457, 9.022]]}}, "run_times": ["r²SCAN response to a field in our DFT code, 4 runs (97 to 102 atoms): 27 to 31 s each on one H100."]}